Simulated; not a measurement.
{"formula": "SrMg2Ag2", "space_group": "I4/mmm", "property": "orbital make-up of the electronic states", "method": {"name": "r²SCAN, with Löwdin's projections of the states", "program": "our DFT code", "known_error": "In our tests on 61 crystals, our DFT code and VASP agreed within 0.05 eV on a centre and 1 point on a share nine times in ten, but another choice of orbitals often changes a share by 10 to 60% of itself, and typically moves a centre by 0.1 eV, or by 0.3 for an early metal's d and 0.7 for a metal's p."}, "notes": ["Our DFT code projects the states on free atoms' orbitals, made orthogonal by Löwdin's method, and our own script averages over energy, so counts and shares are approximate.", "A shell's centre is the mean energy of the middle 80% of its filled states, over all its element's atoms, and its marks are the means around their 10% and 90% points. Its count includes its share of the bonds, so a formally empty shell has one too.", "Energies are from the Fermi level, and states are counted down to −12 eV. A shell may have gaps between its marks, so its centre is a mean and needn't be a level. Weight in a distant band can pull a mark far out, and the centre too.", "Densities of states are of both spins, and are converged to about 5%, except beside narrow peaks and in dips. Those at the Fermi level are averaged over about 0.1 eV, so beside a steep edge they take in its tail.", "The empty d shell of Sr is projected on for the shares, and not for the counts.", "The d shell of Sr is wide enough to take in part of the neighbours' states, so its weight at the Fermi level can be too high."], "caution": "Some of these results are doubtful; see the notes after them.", "values": {"filled_shells": {"Ag 4d": {"electrons_per_atom": 9.9, "centre_eV": -5.21, "lower_mark_eV": -5.7, "upper_mark_eV": -4.7}}, "states_at_the_fermi_level_per_eV_per_atom": 0.55, "mean_states_per_eV_per_atom_in_ranges_from_the_fermi_level": {"−1.5 to 0 eV": 0.37, "−0.3 to 0 eV": 0.41, "0 to 0.3 eV": 0.58, "0 to 1.5 eV": 0.54}, "shares_at_the_fermi_level_percent": {"Sr 4d": 34, "Ag 4d": 2, "the rest": 63}, "states_at_the_fermi_level_per_eV_per_atom_of_its_element": {"Sr 4d": 0.93, "Ag 4d": 0.032}}, "structure": {"cell": {"a": 4.443, "c": 12.605}, "sites": [["Sr", "2a", 0, 0, 0], ["Mg", "4d", 0, 0.5, 0.25], ["Ag", "4e", 0, 0, 0.389]], "relaxed_in": "r²SCAN", "starting_structure": "a calculated one from the Open Quantum Materials Database"}, "ground_state": {"method": "r²SCAN", "program": "our DFT code", "energy_above_hull_meV_per_atom": 8, "magnetic_order": "none"}, "notes_on_the_results": {"notes": ["Within 1.5 eV of the Fermi level the density of states, per eV and atom and averaged over about 0.1 eV, is highest (0.58) at +0.10 eV. Within 1.5 eV of the Fermi level it is lowest (0.30) at −1.20 eV.", "The rest of the states lies in shells that aren't named, such as most elements' outer s, or in no orbital, as between the atoms. At the Fermi level it is so large that the named shells are a poor description. Most metals' empty p shells aren't projected on, so their neighbours' counts and shares take in part of that weight."]}, "run_times": {"this_property": ["Our DFT code, r²SCAN single point with density of states, 2 runs (5 atoms, 9×9×9 k-mesh, 16×16×16 k-mesh for the density of states): 11 to 13 s each on 16 vCPUs (AMD EPYC).", "Of these, the runs added for the analysis of the shells (methods run: r²SCAN) used 2.9 vCPU-minutes.", "Of these, the runs added for the analysis of the Fermi level (methods run: r²SCAN) used 3.5 vCPU-minutes.", "A calculation may also rest on runs that weren't added for it."]}}